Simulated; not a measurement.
{"formula": "SrAg2ScF8", "space_group": "P-1", "property": "infrared spectrum", "method": {"name": "PBEsol+U (U = 5 eV on Ag), from the harmonic vibrations at Γ and the Born charges", "program": "dft", "known_error": "In our tests of r²SCAN on 200 measured infrared and Raman lines of 41 crystals, half of the frequencies were within 1.6% and nine in ten within 7%, soft ones worst, but no intensity was compared with a measurement; none of those tests was on a magnet or was in PBEsol+U."}, "notes": ["By symmetry, the optical modes are 8Ag + 7Bg, seen in Raman spectra alone; and 7Au + 11Bu, seen in infrared spectra alone.", "Only a few kinds of bond are examined in naming a mode's motion, so it may also stretch others.", "The magnetic order has less symmetry than the atoms, and the modes are averaged over its domains, so any splitting that it causes is left out.", "The lines are at their harmonic, transverse frequencies, and a negative one is imaginary. Stability away from Γ wasn't calculated. Intensities are areas, averaged over directions and for a mole of the formula as it's written. A relative one has the largest as 100, and is null where symmetry forbids the line. Brackets give the direction of the field that is absorbed. Only the main shares of the kinetic energy are given.", "The remaining notes are on the crystal's structure and ground state.", "r²SCAN can choose the wrong magnetic order, or give one to a crystal that really has none."], "caution": "Some of these results are doubtful; see the notes after them.", "values": {"infrared_active_lines": 18, "strongest_line_cm-1": null}, "structure": {"cell": {"a": 4.282, "b": 5.443, "c": 7.325, "alpha": 91.36, "beta": 89.89, "gamma": 95.05}, "sites": [["Ag", "2i", 0.4892, 0.4977, 0.744], ["Sr", "1a", 0, 0, 0], ["Sc", "1b", 0, 0, 0.5], ["F", "2i", 0.0722, 0.7738, 0.2818], ["F", "2i", 0.0707, 0.7727, 0.7096], ["F", "2i", 0.4171, 0.2258, 0.5052], ["F", "2i", 0.4967, 0.2609, 0.0057]], "relaxed_in": "r²SCAN", "starting_structure": "a calculated one from the Alexandria database"}, "ground_state": {"method": "r²SCAN", "program": "dft", "energy_above_hull_meV_per_atom": 63, "magnetic_order": "antiferromagnetic", "kind_of_order_is_decided_in_this_method": false}, "notes_on_the_results": {"notes": ["In r²SCAN the gap is under 0.3 eV, so the crystal was relaxed again in PBEsol+U, with a U of 5 eV on Ag. These results are for that crystal, and the structure that is given is the one from which it began. The new cell is 1.3% larger, with the space group P2/m, and its gap on the k-mesh is 0.22 eV. Any axes, sites and symmetries in these results are that group's. In PBEsol+U the least direct gap is only 0.29 eV, under our limit of 0.3 eV, below which the response to a field may not be converged. So the spectrum's numbers are only as calculated, and the instability is unsure too. None but the number of lines counts as a value.", "The mode at 346i cm⁻¹ would give the strongest line if its frequency were real.", "The Born charges, as means over directions and each element's atoms, are 1.51 for Ag, 2.07 for Sr, 4.78 for Sc and −1.23 for F. A line's dipole needn't follow from the mean Born charges, since their principal values run from 1.28 to 2.61 for Sr, from 3.29 to 6.53 for Sc and from −6.49 to 5.39 for F.", "An imaginary frequency means that in PBEsol+U the crystal would distort along that vibration. Moving the atoms along the vibration at 346i cm⁻¹ would lower the space group to P2.", "The highest longitudinal wave lies at 509 cm⁻¹.", "The remaining notes are on the crystal's structure and ground state.", "The magnetic order is undecided, since the lowest states are too close to rank with confidence.", "The gap depends on the order: in r²SCAN and on the same k-points, another state, with a net moment of 1.0 μB per formula unit, has a gap that is 0.11 eV narrower.", "Without a U, the gap in r²SCAN of a compound with moments on an open d shell can be several times too narrow."]}, "run_times": {"this_property": ["PBEsol+U single point, 3 runs (24 atoms, spin-polarised): from 16 s (32 k-points) to 38 s (128 k-points) on 16 vCPUs (Intel Xeon), summing to 75 s.", "PBEsol+U single point, 2 runs (24 atoms, 16 k-points, spin-polarised, light settings): 20 to 21 s each on 4 vCPUs (Intel Xeon).", "PBEsol+U search for the lowest filling of the orbitals, 2 runs (24 atoms, 8 k-points, spin-polarised, light settings): 22 to 24 s each on 4 vCPUs (Intel Xeon).", "PBEsol+U relaxation, 2 runs (24 atoms, spin-polarised): 72 s (112 k-points, 2 steps) and 83 s (60 k-points, 12 steps) on 16 vCPUs (Intel Xeon).", "PBEsol+U single point with band energies, 2 runs (24 atoms, 112 k-points, spin-polarised): 31 s (bands at 14 k-points) and 69 s (bands at 165 k-points) on 16 vCPUs (Intel Xeon).", "PBEsol+U DFPT Γ-point phonons, permittivity and Born charges with their ground state (24 atoms, 112 k-points, spin-polarised): 1.7 h on 32 vCPUs (Intel Xeon).", "Together these used 57 vCPU-hours."]}}